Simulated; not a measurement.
{"formula": "Ce2ThO6", "space_group": "Immm", "property": "spin–orbit splittings at the band edges", "method": {"name": "r²SCAN with spin–orbit coupling", "program": "dft", "known_error": "In our tests on 11 semiconductors with no atom heavier than tellurium, r²SCAN's split-off energies were typically 5% under the measured ones (in Carrier and Wei, arXiv:cond-mat/0403409), while its gaps are usually too narrow, and its spin splittings have had only one test against measurement (Sakano et al., arXiv:1205.3005)."}, "notes": ["The bands, and so the gap, were made self-consistent with spin–orbit coupling, with no atom moved.", "The crystal has an inversion, which with time reversal keeps every level twofold, so no band's spins are split.", "Coordinates of k are in the reciprocal axes of the conventional cell.", "The remaining notes are on the crystal's structure and ground state.", "The gap in r²SCAN is typically 20 to 30% too narrow, by our tests.", "With spin–orbit coupling a gap in r²SCAN is usually too narrow, so it needn't be nearer the real one than the gap without."], "structure": {"cell": {"a": 3.89, "b": 5.494, "c": 11.644}, "sites": [["Ce", "4i", 0, 0, 0.3322], ["Th", "2a", 0, 0, 0], ["O", "4h", 0, 0.2453, 0.5], ["O", "8l", 0, 0.2524, 0.169]], "relaxed_in": "r²SCAN", "starting_structure": "a calculated one from the Materials Project"}, "values": {"r²SCAN_gap_without_the_coupling_eV": 2.13, "r²SCAN_gap_with_the_coupling_eV": 2.0, "valence_top_at": "near k = (0.56, 0, 0)", "conduction_bottom_at": "zone-boundary point k = (0.5, 0.5, 0.5)", "valence_spin_splitting_meV": 0, "valence_spin_splitting_coefficient_α_eV_Å": 0, "conduction_spin_splitting_meV": 0, "conduction_spin_splitting_coefficient_α_eV_Å": 0}, "ground_state": {"method": "r²SCAN", "program": "dft", "energy_above_hull_meV_per_atom": 7, "magnetic_order": "none"}, "notes_on_the_results": {"notes": ["Without the coupling, neither edge is a threefold level that lies clear of the other bands, so no split-off energy is given."]}, "run_times": {"this_property": ["r²SCAN+SOC single point with band energies (9 atoms, 72 k-points, with a search for the band edges over many further k-points): 13 s on 16 vCPUs (AMD EPYC)."]}}